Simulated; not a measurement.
{"title": "On fluorinated α-Al₂O₃(0001), with 15.3 F per nm², Al(C₂H₅)₃ hands one C₂H₅ to one Al atom, and leaves with one of the surface's halogen atoms", "sort": "barrier of a ligand exchange", "process": "A model of a step in thermal atomic layer etching. Materials and reagents are varied systematically, so this pair needn't be a known or workable etch.", "equation": "F* + Al(C₂H₅)₃ → C₂H₅* + AlF(C₂H₅)₂", "notation": "A star marks what is bound to the surface. Each gas is the one written molecule, though some would condense or form dimers, as those of Al and Ga do strongly.", "surface": "fluorinated α-Al₂O₃(0001), with 15.3 F per nm². The reacting atom is one of the top Al atoms, chosen for its bonds to F. It starts with 3 O and 3 F as neighbours, of which no F is terminal. Only paths that hand the ligand to that atom were searched.", "series": [{"series": "On fluorides and fluorinated surfaces, Al(C₂H₅)₃ hands one C₂H₅ to a metal atom, and leaves with one of the surface's halogen atoms", "what_changes": "the surface", "here": "fluorinated α-Al₂O₃(0001), with 15.3 F per nm²"}, {"series": "On surfaces of Al₂O₃ that end in a halide, Al(C₂H₅)₃ hands one C₂H₅ to a metal atom, and leaves with one of the surface's halogen atoms", "what_changes": "the face or the site", "here": "fluorinated α-Al₂O₃(0001), with 15.3 F per nm²"}, {"series": "On fluorinated α-Al₂O₃(0001), with 15.3 F per nm², AlL₃ hands one L to one Al atom, and leaves with one of the surface's halogen atoms", "what_changes": "the ligand L", "here": "C₂H₅"}], "method": {"slab": "The slab was cut from the bulk crystal, with 4 Al–O₃–Al layers, of which the lowest is held. Each outer Al and its three O were replaced by three F. Its back has the same ending, which is held too. For this record DFT relaxed all but the 28 held atoms of the slab's 126 (Al₄₂O₄₂F₄₂), in a periodic cell of 12.58 by 12.58 Å at 120° (1.37 nm²) that is 25 Å high.", "dft": "Plane-wave PAW DFT, with a cutoff of 570 eV (around which the plane waves fade out), the Γ point alone, Gaussian smearing of 0.02 eV and a dipole correction. Each gas is one molecule in a box, at the same cutoff. Structures were converged on r²SCAN+rVV10's own forces, to 0.03 eV/Å unless a doubt says otherwise, by our optimiser, in which a learned potential only chooses the next point. Each energy is then a single point with a search for lower electronic states, magnetic ones included. The values in HSE06-D3(BJ), rev-vdW-DF2, RPBE and ωB97M-V are such single points on r²SCAN+rVV10's structures, and not those methods' own minima or saddles. RPBE has no dispersion term, so can put a state that dispersion binds, as it does a large adsorbed molecule, far too high.", "search": "Paths were searched with the potential PET-MAD (PET-MAD-S 1.6, learned from r²SCAN without spin), with D3(BJ) added. From 48 choices of reacting atoms it relaxed 207 poses with the bonds half made, tried to climb from 44 of them to saddles, and drove the bonds from 20 other starts, and found 26 paths, repeats included. The choices were of these sorts: Al goes to a bridging F of the same Al atom; Al goes to a bridging F that isn't bonded to that Al atom. 6 of the lowest paths were then tried in DFT. The record gives one that runs downhill from the gas if there is one, and otherwise the lowest, preferring those without side reactions. Each saddle has a negative curvature in DFT, and was followed down on both sides. A lower path, or another reaction altogether, may exist. Any barrier between the gas and the path's start wasn't searched for in DFT. Where a path's products lie above its saddle, it was ranked mostly by their energy in the potential. The potential also searched for deeper bound states, from about 30 starts in which the ligand had already passed. In r²SCAN+rVV10, none had a rise to the products over 0.1 eV above the path's largest.", "zero_point_terms": "They are harmonic, from the vibrations of 15 atoms at and around the reacting bonds, with all the others held. None is given for a value whose free molecule isn't wholly among those atoms.", "warnings": "The optimiser's points go through the program's interface for dynamics, which can warn of a trajectory's energy whenever the search jumps to an unrelated structure. A real change of electronic state at a given structure shows against its single point, and is then listed as a doubt."}, "known_errors": ["This sort missed our check against the temperatures at which chlorosilanes begin to exchange Cl for F on fluoride powders, which tests only an order. Over 14 cases, the path's highest point over the free reagent in r²SCAN+rVV10 put 16 of 22 like pairs (73%) in the measured order, where the mark was 75% and chance gives 50%. No other reagent or sort of surface was tested. Si(CH₃)₄, which doesn't react, lay above SiCl₄ on 5 of the 5 fluorides that have both values, where the mark was 5 of 6. No single step's measured barrier was found.", "A search with twice the effort and another seed led DFT to a highest saddle or a product over 0.1 eV lower in 8 of 28 repeated cases (by up to 1.19 eV), and to another sort of outcome in 3. On bare oxides alone, it found a lower one in 4 of 7. A finer k-mesh changed 14 cases' energies by 0.003 eV on average (0.4% of their mean size), and by at most 0.01.", "Molecules and crystals passed our check of the changes between like cases, against measured or tabulated enthalpies, which include the vibrations that these energies lack. r²SCAN+rVV10's mean errors, with their shares of the enthalpies' mean size, were 0.17 eV (5%) for 19 sublimations of halides, 0.10 eV (9%) for 13 gaseous dimers and adducts, 0.31 eV (33%) for 9 gas reactions that each exchange two to four F for Cl (half of it from InF₃ alone) and 0.33 eV (35%) for 4 reactions that form gaseous acetylacetonates. In the first two groups its values mostly lie above the enthalpies. On r²SCAN+rVV10's structures the four shares were 4, 8, 50 and 52% in HSE06-D3(BJ); 11, 10, 39 and 46% in rev-vdW-DF2; 43, 42, 41 and 53% in RPBE; 4, 5, 35 and 24% in ωB97M-V.", "Energies are electronic ones, extrapolated to no smearing, with no zero-point, thermal or entropy terms and no spin–orbit coupling. They hold for this slab and coverage, and the slab's size wasn't varied for this case."], "doubts": ["Its metal atoms are sixfold, under a closed layer of bridging F, so it's probably far less reactive than a rough fluorinated surface.", "Some of these results are doubtful; see the notes after them."], "reacting_bonds": {"site_and_mechanism": "Al goes to a bridging F of the same Al atom", "bonds_to_form": ["C135–Al104", "Al127–F116"], "bonds_to_break": ["Al127–C135"], "bonds_free_to_break_or_stay": ["F116–Al104"]}, "outcome": "One saddle was found on the path. The step's largest rise is from the path's start to the products apart.", "values": [{"quantity": "barrier", "definition": "The energy of the saddle less that of the path's start.", "eV": {"r²SCAN+rVV10": 1.49, "HSE06-D3(BJ)": 1.6, "rev-vdW-DF2": 1.48, "RPBE": 1.85, "ωB97M-V": 1.45}, "agreement": "The slab's 4 methods with dispersion span 0.15 eV, or 10% of r²SCAN+rVV10's value.", "zero_point_term_to_add_eV": {"r²SCAN+rVV10": -0.02}}, {"quantity": "saddle's energy from the gas", "definition": "The energy of the saddle less that of the reactants apart. It's negative where the saddle lies below the gas's level.", "eV": {"r²SCAN+rVV10": 0.93, "HSE06-D3(BJ)": 0.91, "rev-vdW-DF2": 0.99, "RPBE": 2.23, "ωB97M-V": 0.83}, "agreement": "The slab's 4 methods with dispersion agree on the sign, and span 0.16 eV, or 17% of r²SCAN+rVV10's value. RPBE, without dispersion, has the same sign as r²SCAN+rVV10."}, {"quantity": "reverse barrier", "definition": "The energy of the saddle less that of the path's end.", "eV": {"r²SCAN+rVV10": 0.65, "HSE06-D3(BJ)": 0.74, "rev-vdW-DF2": 0.87, "RPBE": 1.5, "ωB97M-V": 0.69}, "agreement": "The slab's 4 methods with dispersion span 0.22 eV, or 34% of r²SCAN+rVV10's value.", "zero_point_term_to_add_eV": {"r²SCAN+rVV10": -0.03}}, {"quantity": "largest rise", "definition": "Each method's own largest rise from one state to a later one, between the reactants and the products, among the states that it calculated. In r²SCAN+rVV10 it's from the path's start to the products apart.", "eV": {"r²SCAN+rVV10": 2.74, "HSE06-D3(BJ)": 2.75, "rev-vdW-DF2": 2.23, "RPBE": 2.23, "ωB97M-V": 2.64}, "agreement": "The slab's 4 methods with dispersion span 0.52 eV, or 19% of r²SCAN+rVV10's value."}, {"quantity": "adsorption energy", "definition": "The energy of the path's start less that of the reactants apart. It's negative where the gas binds, before it reacts. Only places near the reacting sites were searched.", "eV": {"r²SCAN+rVV10": -0.56, "HSE06-D3(BJ)": -0.69, "rev-vdW-DF2": -0.49, "RPBE": 0.38, "ωB97M-V": -0.62}, "agreement": "The slab's 4 methods with dispersion agree on the sign, and span 0.20 eV, or 36% of r²SCAN+rVV10's value. RPBE, without dispersion, has the opposite sign to r²SCAN+rVV10."}, {"quantity": "reaction energy", "definition": "The energy of the products apart less that of the reactants apart. It's negative where the step releases energy. The surface after was relaxed from this path's end, and may not be in its lowest form.", "eV": {"r²SCAN+rVV10": 2.17, "HSE06-D3(BJ)": 2.06, "rev-vdW-DF2": 1.75, "RPBE": 1.26, "ωB97M-V": 2.03}, "agreement": "The slab's 4 methods with dispersion agree on the sign, and span 0.42 eV, or 19% of r²SCAN+rVV10's value. RPBE, without dispersion, has the same sign as r²SCAN+rVV10."}, {"quantity": "reaction energy before anything leaves", "definition": "The energy of the path's end less that of the reactants apart.", "eV": {"r²SCAN+rVV10": 0.28, "HSE06-D3(BJ)": 0.17, "rev-vdW-DF2": 0.12, "RPBE": 0.73, "ωB97M-V": 0.14}, "agreement": "The slab's 4 methods with dispersion agree on the sign, and span 0.16 eV, or 57% of r²SCAN+rVV10's value. RPBE, without dispersion, has the same sign as r²SCAN+rVV10."}, {"quantity": "desorption energy of what leaves", "definition": "The energy of the products apart less that of the path's end. It includes the surface's relaxation afterwards, and no barrier to it was searched for.", "eV": {"r²SCAN+rVV10": 1.89, "HSE06-D3(BJ)": 1.89, "rev-vdW-DF2": 1.63, "RPBE": 0.53, "ωB97M-V": 1.89}, "agreement": "The slab's 4 methods with dispersion agree on the sign, and span 0.26 eV, or 14% of r²SCAN+rVV10's value. RPBE, without dispersion, has the same sign as r²SCAN+rVV10."}, {"quantity": "reaction energy once the surface has settled", "definition": "The same equation's energy, with the surface after in the lowest form that a separate search found for the ligand on that atom. It was relaxed by DFT, at a cutoff of 570 eV throughout, and no path to it was calculated. This record's doubts don't cover that form.", "eV": {"r²SCAN+rVV10": 1.01, "rev-vdW-DF2": 0.93, "RPBE": 1.25, "HSE06-D3(BJ)": 0.91, "ωB97M-V": 0.95}, "agreement": "The slab's 4 methods with dispersion agree on the sign, and span 0.10 eV, or 10% of r²SCAN+rVV10's value. RPBE, without dispersion, has the same sign as r²SCAN+rVV10."}], "notes": ["No rate is given, since the barrier or the vibrations that were calculated don't support one."], "states": {"about": "All of these are r²SCAN+rVV10's, unless a key names another method. An atom's number is its place in the cell, and a bonded neighbour is any atom within about 1.3 times the sum of the covalent radii, which at a saddle can be a mere contact. Energies count from the surface before the step, with any arriving gas far away. An imaginary wavenumber is from DFT's curvature along a direction that the optimiser's model gave, so its size is a lower limit. Stiff vibrations are the harmonic ones above 1300 cm⁻¹, of the atoms around the reacting bonds alone. A slab's gap and edges are those of the whole thin slab at its k-points, surface states and underside included, so they aren't the material's own. Where a molecule has no bound empty level, its LUMO is a state of its box. The dipole is the whole cell's, and is positive where its positive end is on top.", "in_order": [{"state": "the surface before the step", "is": "a minimum", "lengths_Å": {"F116–Al104": 1.76}, "bonded_neighbours_Å": {"Al104": "F113 1.76, F116 1.76, F120 1.76, O79 1.92, O74 1.92, O73 1.92", "F116": "Al104 1.76, Al96 1.84"}, "bader_charges_e": {"Al104": 2.62, "F116": -0.89}, "gap_eV": {"r²SCAN+rVV10": 7.71, "HSE06-D3(BJ)": 8.7}, "band_edges_from_the_vacuum_eV": {"r²SCAN+rVV10": {"highest_filled": -9.32, "lowest_empty": -1.61}, "HSE06-D3(BJ)": {"highest_filled": -10.19, "lowest_empty": -1.5}}, "dipole_e_Å": -0.04}, {"state": "the arriving gas", "is": "a molecule of AlC₆H₁₅", "lengths_Å": {"Al127–C135": 1.96}, "stiff_vibrations_per_cm": [1432, 2979, 3008], "bonded_neighbours_Å": {"Al127": "C142 1.96, C128 1.96, C135 1.96", "C135": "H138 1.10, H137 1.10, C136 1.53, Al127 1.96"}, "bader_charges_e": {"Al127": 2.32, "C135": -0.7}, "homo_lumo_gap_eV": {"r²SCAN+rVV10": 5.06, "HSE06-D3(BJ)": 5.73}}, {"state": "the path's start", "is": "a minimum", "energy_eV": -0.56, "lengths_Å": {"C135–Al104": 3.98, "Al127–F116": 3.0, "Al127–C135": 1.97, "F116–Al104": 1.77}, "stiff_vibrations_per_cm": [1434, 2973, 3016], "bonded_neighbours_Å": {"Al104": "F113 1.75, F120 1.76, F116 1.77, O73 1.92, O74 1.92, O79 1.92", "F116": "Al104 1.77, Al96 1.87", "Al127": "C128 1.96, C142 1.96, C135 1.97", "C135": "H138 1.10, H137 1.10, C136 1.53, Al127 1.97"}, "bader_charges_e": {"Al104": 2.62, "F116": -0.9, "Al127": 2.33, "C135": -0.69, "sum over the atoms from the gas": 0.04}, "gap_eV": {"r²SCAN+rVV10": 4.18, "HSE06-D3(BJ)": 4.9}, "dipole_e_Å": -0.09}, {"state": "the saddle", "is": "a saddle", "energy_eV": 0.93, "lengths_Å": {"C135–Al104": 2.13, "Al127–F116": 2.05, "Al127–C135": 2.13, "F116–Al104": 1.76}, "angles_deg": {"Al127–C135–Al104": 83, "F116–Al104–C135": 94, "C135–Al127–F116": 86, "Al104–F116–Al127": 95}, "imaginary_wavenumber_per_cm": 93, "stiff_vibrations_per_cm": [1446, 2928, 2975], "bonded_neighbours_Å": {"Al104": "F113 1.69, F120 1.70, F116 1.76, C135 2.13", "F116": "Al104 1.76, Al127 2.05, Al96 2.08", "Al127": "C142 1.95, C128 1.95, C135 2.13, F116 2.05", "C135": "H138 1.10, H137 1.11, C136 1.55, Al104 2.13, Al127 2.13"}, "bader_charges_e": {"Al104": 2.6, "F116": -0.95, "Al127": 2.38, "C135": -0.89}, "gap_eV": {"r²SCAN+rVV10": 5.38, "HSE06-D3(BJ)": 6.07}, "dipole_e_Å": 0.82, "other_bonds_since_the_reactants": "O73–Al104, O74–Al104 and O79–Al104 parted"}, {"state": "the path's end", "is": "a minimum", "energy_eV": 0.28, "lengths_Å": {"C135–Al104": 1.92, "Al127–F116": 1.86, "Al127–C135": 4.04, "F116–Al104": 1.79}, "stiff_vibrations_per_cm": [1441, 3006, 3044], "bonded_neighbours_Å": {"Al104": "F120 1.71, F113 1.72, F116 1.79, C135 1.92", "F116": "Al104 1.79, Al127 1.86", "Al127": "F116 1.86, F115 1.88, C142 1.94, C128 1.94", "C135": "H138 1.10, H137 1.10, C136 1.54, Al104 1.92"}, "bader_charges_e": {"Al104": 2.54, "F116": -0.93, "Al127": 2.44, "C135": -0.73}, "gap_eV": {"r²SCAN+rVV10": 5.11, "HSE06-D3(BJ)": 5.9}, "dipole_e_Å": 0.71, "other_bonds_since_the_reactants": "F115–Al127 formed, and O73–Al104, O74–Al104, O79–Al104, Al96–F115 and Al96–F116 parted"}, {"state": "the surface after the step", "is": "a minimum", "lengths_Å": {"C135–Al104": 1.91}, "stiff_vibrations_per_cm": [1440, 3019, 3052], "bonded_neighbours_Å": {"Al104": "F120 1.70, F113 1.73, F110 1.82, C135 1.91", "C135": "H137 1.09, H138 1.10, C136 1.54, Al104 1.91"}, "bader_charges_e": {"Al104": 2.53, "C135": -0.74}, "gap_eV": {"r²SCAN+rVV10": 6.39, "HSE06-D3(BJ)": 7.19}, "band_edges_from_the_vacuum_eV": {"r²SCAN+rVV10": {"highest_filled": -7.58, "lowest_empty": -1.19}, "HSE06-D3(BJ)": {"highest_filled": -8.27, "lowest_empty": -1.08}}, "dipole_e_Å": 0.7, "other_bonds_since_the_reactants": "Al104–F110 formed, and O73–Al104, O74–Al104, O79–Al104 and Al95–F110 parted"}, {"state": "the leaving gas", "is": "a molecule of AlC₄H₁₀F", "lengths_Å": {"Al127–F116": 1.66}, "bonded_neighbours_Å": {"F116": "Al127 1.66", "Al127": "F116 1.66, C128 1.95, C142 1.95"}, "bader_charges_e": {"F116": -0.89, "Al127": 2.39}, "homo_lumo_gap_eV": {"r²SCAN+rVV10": 5.49, "HSE06-D3(BJ)": 6.04}}]}, "structures": {"about": "Positions in Å of the reacting groups and the atoms that hold them, with the vacuum along +z. The minima and saddles are r²SCAN+rVV10's. The slab is periodic in its plane, so two bonded atoms may be printed a cell apart.", "the path's start": "O73 1.11 0.96 10.24; O74 0.27 -1.44 10.25; O79 -1.39 0.48 10.24; Al96 -0.90 -2.60 11.15; Al104 0.01 0.00 11.47; F113 1.52 -0.32 12.30; F115 -2.07 -3.42 12.30; F116 -1.02 -1.15 12.34; F120 -0.48 1.47 12.31; Al127 -1.25 -1.18 15.33; C128 -2.81 0.02 15.31; C129 -2.51 1.52 15.42; H130 -3.49 -0.29 16.12; H131 -3.38 -0.20 14.40; H132 -1.79 1.84 14.66; H133 -2.08 1.77 16.39; H134 -3.41 2.14 15.30; C135 0.57 -0.42 15.39; C136 1.72 -1.42 15.27; H137 0.65 0.12 16.34; H138 0.67 0.38 14.64; H139 2.70 -0.94 15.29; H140 1.67 -1.99 14.33; H141 1.70 -2.16 16.08; C142 -1.51 -3.12 15.43; C143 -2.97 -3.59 15.43; H144 -1.00 -3.49 16.34; H145 -0.96 -3.59 14.61; H146 -3.48 -3.28 16.34; H147 -3.06 -4.68 15.36; H148 -3.54 -3.16 14.60", "the saddle": "O73 1.14 0.99 10.28; O74 0.27 -1.48 10.27; O79 -1.44 0.50 10.25; Al96 -0.89 -2.60 11.03; Al104 0.11 0.05 12.41; F113 1.71 -0.49 12.27; F115 -2.06 -3.40 12.28; F116 -1.20 -1.13 12.46; F120 -0.48 1.64 12.35; Al127 -1.40 -1.10 14.50; C128 -2.94 -0.02 15.02; C129 -2.68 1.45 15.38; H130 -3.37 -0.54 15.89; H131 -3.72 -0.09 14.25; H132 -2.21 2.00 14.57; H133 -2.03 1.54 16.26; H134 -3.61 1.98 15.62; C135 0.41 0.04 14.52; C136 1.60 -0.81 15.02; H137 -0.21 0.36 15.38; H138 0.78 1.05 14.29; H139 2.53 -0.46 14.59; H140 1.50 -1.87 14.75; H141 1.69 -0.76 16.11; C142 -1.06 -2.87 15.22; C143 -2.34 -3.66 15.52; H144 -0.50 -2.73 16.15; H145 -0.40 -3.46 14.58; H146 -3.01 -3.12 16.19; H147 -2.12 -4.62 15.99; H148 -2.91 -3.88 14.61", "the path's end": "O73 1.17 1.03 10.18; O74 0.33 -1.47 10.16; O79 -1.45 0.49 10.21; Al96 -0.79 -2.57 10.83; Al104 0.23 0.25 13.40; F113 1.48 -0.37 12.39; F115 -2.17 -3.24 12.61; F116 -0.99 -1.05 13.28; F120 -0.47 1.49 12.45; Al127 -1.71 -2.47 14.25; C128 -3.30 -1.90 15.20; C129 -3.50 -0.38 15.32; H130 -3.22 -2.33 16.21; H131 -4.21 -2.35 14.77; H132 -3.66 0.08 14.35; H133 -2.63 0.11 15.77; H134 -4.36 -0.12 15.94; C135 0.77 0.57 15.22; C136 2.10 -0.13 15.56; H137 -0.01 0.25 15.92; H138 0.87 1.65 15.38; H139 2.91 0.22 14.91; H140 2.03 -1.21 15.43; H141 2.40 0.06 16.59; C142 -0.32 -3.48 15.16; C143 -0.84 -4.88 15.55; H144 -0.06 -2.93 16.07; H145 0.62 -3.58 14.60; H146 -1.75 -4.82 16.15; H147 -0.11 -5.44 16.13; H148 -1.08 -5.48 14.67"}, "notes_on_the_results": {"doubts": ["By the surface after the step, Al104 has lost 3 further bonds and risen 1.8 Å. So this path also pulls that atom from its site, and says little about the step at a more open one.", "This path leaves the surface 1.16 eV above its lowest form, so its reaction energy, and any rise to its products, overstate what the exchange has to cost."]}, "run_times": ["search for a molecule's low forms with the learned potential OrbMol-v2, 2 runs (16 to 22 atoms): 86 to 101 s each on 8 vCPUs (AMD EPYC).", "search for the step's paths with the learned potential PET-MAD and D3(BJ) (148 atoms): 7,984 s on 16 vCPUs (AMD EPYC).", "r²SCAN+rVV10 relaxation, with the learned potential PET-MAD choosing the steps, 10 runs (126 to 148 atoms): 31 to 192 s each on 16 vCPUs (AMD EPYC, Intel Xeon).", "r²SCAN+rVV10 single point, with a search for lower electronic states, 13 runs (126 to 148 atoms): 44 to 249 s each on 16 vCPUs (AMD EPYC, Intel Xeon, Intel Xeon 6975P-C).", "r²SCAN+rVV10 relaxation of a molecule in the DFT code, with the learned potential PET-MAD choosing the steps, 3 runs (16 to 22 atoms): 40 to 106 s each on 8 vCPUs (AMD EPYC, Intel Xeon).", "r²SCAN+rVV10 single point of a molecule in the DFT code, with a search for lower electronic states, 5 runs (16 to 22 atoms): 48 to 114 s each on 8 vCPUs (AMD EPYC, Intel Xeon).", "r²SCAN+rVV10 search for saddles and their ends in the DFT code, with the learned potential PET-MAD choosing the steps (148 atoms): 2,543 s on 16 vCPUs (Intel Xeon).", "rev-vdW-DF2 single point of a molecule in the DFT code, with a search for lower electronic states, 4 runs (16 to 22 atoms): 55 to 99 s each on 8 vCPUs (AMD EPYC, Intel Xeon).", "RPBE single point of a molecule in the DFT code, with a search for lower electronic states, 4 runs (16 to 22 atoms): 22 to 29 s each on 8 vCPUs (AMD EPYC, Intel Xeon).", "HSE06-D3(BJ) single point of a molecule in the DFT code, with a search for lower electronic states (22 atoms): 39 s on 16 vCPUs (AMD EPYC).", "ωB97M-V single point of a molecule in the DFT code, with a search for lower electronic states (22 atoms): 91 s on 16 vCPUs (AMD EPYC).", "HSE06-D3(BJ) single point of a molecule in the DFT code, with a search for lower electronic states (16 atoms): 125 s on 8 vCPUs (Intel Xeon).", "ωB97M-V single point of a molecule in the DFT code, with a search for lower electronic states (16 atoms): 188 s on 8 vCPUs (Intel Xeon).", "rev-vdW-DF2 single point, with a search for lower electronic states, 2 runs (126 to 132 atoms): 33 to 96 s each on 16 vCPUs (AMD EPYC, Intel Xeon).", "RPBE single point, with a search for lower electronic states, 2 runs (126 to 132 atoms): 27 to 40 s each on 16 vCPUs (AMD EPYC, AMD EPYC 9R45).", "HSE06-D3(BJ) single point, with a search for lower electronic states (126 atoms): 12 s on one H200.", "ωB97M-V single point, with a search for lower electronic states (126 atoms): 25 s on one H200.", "rev-vdW-DF2 single points on 4 structures in the DFT code, with a search for lower electronic states (148 atoms): 504 s on 16 vCPUs (Intel Xeon).", "RPBE single points on 4 structures in the DFT code, with a search for lower electronic states (148 atoms): 209 s on 16 vCPUs (AMD EPYC 9755).", "HSE06-D3(BJ) single points on 4 structures in the DFT code, with a search for lower electronic states (148 atoms): 56 s on one H100.", "ωB97M-V single points on 4 structures in the DFT code, with a search for lower electronic states (148 atoms): 134 s on one H100.", "r²SCAN+rVV10 force constants by finite differences in the DFT code, 5 runs (126 to 148 atoms): 955 to 1,814 s each on 16 vCPUs (AMD EPYC, Intel Xeon, Intel Xeon 6975P-C).", "r²SCAN+rVV10 force constants by finite differences in the DFT code, 2 runs (16 to 22 atoms): 202 to 553 s each on 8 vCPUs (Intel Xeon).", "search for bound states with the learned potential PET-MAD and D3(BJ) (148 atoms): 438 s on 16 vCPUs (Intel Xeon).", "search for low forms with the learned potential PET-MAD and D3(BJ) (132 atoms): 1,767 s on 16 vCPUs (AMD EPYC).", "HSE06-D3(BJ) single point, with a search for lower electronic states (132 atoms): 433 s on 16 vCPUs (Intel Xeon Platinum 8488C).", "ωB97M-V single point, with a search for lower electronic states (132 atoms): 1,410 s on 16 vCPUs (Intel Xeon).", "r²SCAN+rVV10 relaxation of a molecule in the DFT code, with the learned potential OrbMol-v2 choosing the steps, 2 runs (16 to 22 atoms): 45 to 56 s each on 16 vCPUs (AMD EPYC).", "HSE06-D3(BJ) single point of a molecule in the DFT code, with a search for lower electronic states, 2 runs (16 to 22 atoms): 11 to 19 s each on one H200.", "ωB97M-V single point of a molecule in the DFT code, with a search for lower electronic states, 2 runs (16 to 22 atoms): 24 to 29 s each on one H200."]}